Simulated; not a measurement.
{"material": "P6/mmm YSi₂(10-11) on P6₃/mcm Ta₅N₆(10-10)", "family": "joints between two conductors", "design": {"substrate": "Ta5N6", "film": "YSi2 P6/mmm", "fit": 1}, "method": "One abrupt interface between two stoichiometric slabs in vacuum, at 0 K, with the film strained to the substrate. Indices are on the axes of each space group's standard setting. Each crystal was relaxed beforehand in r²SCAN+rVV10 in VASP. The learned potential PET-MAD ranked its faces and endings, and with D3 chose the arrangement, and but for magnetic metals and some other magnets set the film's thinning and inner displacements and each slab's far face, which DFT holds as they are. r²SCAN+rVV10 in our DFT code (PAW, 480 eV, dipole correction) relaxed up to 6 Å on each side of the interface, and the same atoms of each slab alone, for up to three pairs of endings. The values are those of the pair with the highest work of separation less the cost of its two cuts, which is the potential's less what the bare slabs gain in DFT.", "check_against_measurements": {"summary": "The works were compared with published values for 30 pairs. The 6 pairs of solid elements, whose values rest on estimated surface energies, were 0.27 J/m² off (root mean square), but the 24 of a metal on a carbide, nitride or boride, mostly measured as liquid drops and then raised by 28% (the median by which the solid metals' calculated surface energies exceed their liquids' measured surface tensions), were 1.3 J/m² too high on average, and their differences hardly beat predicting none (1.15 against 1.26 J/m²). The work functions of 41 faces, nearly all of elements, were 0.31 eV off, and 0.11 eV too low on average. Works between other compounds, and the distance, are unchecked. About a fifth of the library was added after this comparison: most of its magnets, ordered alloys and semimetals, every crystal of over 24 atoms, and those with Pr, Nd or a noble gas.", "properties": {"work of separation": {"bar": "missed, with an error in a change of 1.18 J/m², against a bar of 0.45 and 1.44 for predicting no change", "least_change_taken_as_resolved": "1.45 J/m²"}, "contact potential": {"bar": "missed, with an error in a change of 0.41 eV, against a bar of 0.30 and 0.82 for predicting no change", "least_change_taken_as_resolved": "0.45 eV"}}}, "warnings": ["Nothing tests how far the two crystals would react in time, or whether this interface could be grown. Other faces, endings or oxygen contents can give very different values."], "substrate": {"formula": "Ta5N6", "space_group": "P6_3/mcm", "lattice_lengths_A": [5.175, 5.175, 10.404], "face": "(10-10)", "cells_in_the_ending": 1, "outer_planes_before_relaxing": "Ta₄N₄, Ta₄N₄ at 1.5 Å", "on_the_relaxed_bare_face": "each element's outermost atom lies at a depth of 0.0 Å for N and 0.1 Å for Ta", "bare_work_function_eV": 4.02}, "film": {"formula": "YSi2", "space_group": "P6/mmm", "lattice_lengths_A": [4.067, 4.067, 3.975], "face": "(10-11)", "cells_in_the_ending": 1, "outer_planes_before_relaxing": "Si, Y at 0.4 Å, Si at 0.9 Å, Si at 2.6 Å", "on_the_relaxed_bare_face": "each element's outermost atom lies at a depth of 0.0 Å for Si and 0.6 Å for Y", "note": "The lattice lengths are the unstrained crystal's, and the bare levels the strained film's.", "bare_work_function_eV": 4.12}, "fit": "5 cells of YSi₂(10-11) on 2 of Ta₅N₆(10-10), with [10-1-2] along [1-210], in 107.7 Å² and 207 atoms; the film is strained by +2.3% and −2.6% in the plane and +0.0% along its normal", "values": {"work_of_separation_J_per_m2": 2.85, "shortest_distance_across_A": 2.45, "contact_potential_eV": 0.1}, "standard_errors": {}, "definitions": {"work_of_separation_J_per_m2": "The energy to part the interface into two relaxed slabs, with the film still strained.", "shortest_distance_across_A": "The shortest distance between an atom of the substrate and one of the film.", "contact_potential_eV": "The film's work function less the substrate's, on the bare faces that join."}, "search": ["the learned potential PET-MAD, with D3's dispersion, relaxed 32 placings of 3 pairs of endings, and has a work of separation of 2.71 J/m² for this one", "Ta₅N₆ ends, before relaxing and in one cell of its face, in Ta₄N₄, Ta₄N₄ at 1.5 Å", "YSi₂ ends, before relaxing and in one cell of its face, in Si, Y at 0.4 Å, Si at 0.9 Å, Si at 2.6 Å"], "other_endings": ["in the same DFT with Ta₅N₆ ending in TaN₂, Ta₄N₄ at 1.5 Å, Ta₄N₄ at 3.0 Å (the cut goes through a plane of Ta₂N₄, and leaves it partly filled, with TaN₂), which ranks 0.42 J/m² behind: contact potential +0.03 eV and work of separation 2.27 J/m², with a bare work function of 4.08 eV for Ta₅N₆ and Si–N nearest across (its joined cell's furthest atom, of Si, moved 1.66 Å; less sure, for a rearranged joined cell and the start of a reaction or of mixing)", "in the same DFT with Ta₅N₆ ending in Ta₂N₄, Ta₄N₄ at 1.5 Å, Ta₄N₄ at 3.0 Å, which ranks 0.76 J/m² behind: contact potential −0.01 eV and work of separation 2.05 J/m², with a bare work function of 4.12 eV for Ta₅N₆ and Si–N nearest across (its joined cell's furthest atom, of Si, moved 1.20 Å)"], "bonding": "shortest distance across 2.45 Å (Si–Ta, the film's atom first); contacts within 1.17 times their covalent radii and 0.7 Å of both atoms' shortest: Si–Ta 11.1 per nm² at 2.45–3.11 Å, Y–N 5.6 per nm² at 2.49–2.66 Å, Y–Ta 2.8 per nm² at 3.11–3.17 Å", "structure": {"cell_A": [[-10.35, 0.0, 0.0], [-5.175, -10.404, 0.0], [0.0, 0.0, 40.32]], "symbols": "Ta Ta N N N N Ta Ta Ta Ta N N N N N N N N Ta Ta Ta Ta Ta Ta N N N N Ta Ta Ta Ta N N N N N N N N Ta Ta Ta Ta Ta Ta N N N N Ta Ta Ta Ta N N N N N N N N Ta Ta Ta Ta Ta Ta N N N N Ta Ta Ta Ta N N N N N N N N Ta Ta Ta Ta Ta Ta N N N N Ta Ta Ta Ta N N N N N N N N Ta Ta Ta Ta Ta Ta N N N N Ta Ta Ta Ta N N N N N N N N Ta Ta Ta Ta Si Y Si Si Y Si Si Y Si Si Y Si Si Y Si Si Y Si Si Y Si Si Y Si Si Y Si Si Y Si Si Y Si Si Y Si Si Y Si Si Y Si Si Y Si Si Y Si Si Y Si Si Y Si Si Y Si Si Y Si Si Y Si Si Y Si Si Y Si Si Y Si Si Y Si", "substrate_atoms": 132, "positions_from_the_learned_potential_A": [[-9.64, -2.6, 7.49], [-5.89, -7.8, 7.48], [-9.6, -6.5, 7.44], [-5.93, -3.91, 7.44], [-5.93, -1.3, 7.44], [-9.59, -9.11, 7.43], [-6.94, -2.6, 8.8], [-8.59, -7.8, 8.8], [-15.52, -10.4, 8.67], [-5.18, -5.21, 8.67], [-6.87, -6.47, 8.82], [-8.65, -1.27, 8.83], [-6.87, -9.14, 8.82], [-8.65, -3.93, 8.83], [-6.09, -3.93, 10.32], [-9.43, -9.13, 10.32], [-6.09, -1.27, 10.32], [-9.43, -6.48, 10.32], [-7.76, -10.4, 10.34], [-7.76, -5.2, 10.34], [-5.97, -7.81, 10.4], [-9.55, -2.6, 10.41], [-6.88, -2.6, 11.84], [-8.64, -7.8, 11.84], [-6.91, -6.46, 11.83], [-8.61, -3.94, 11.83], [-8.62, -1.26, 11.83], [-6.91, -9.15, 11.83], [-9.51, -2.6, 13.29], [-6.01, -7.8, 13.29], [-2.59, 0.0, 13.33], [-7.76, -5.2, 13.33], [-9.47, -6.47, 13.36], [-6.06, -1.26, 13.36], [-9.47, -9.14, 13.36], [-6.06, -3.94, 13.36], [-8.64, -3.94, 14.79], [-6.88, -9.14, 14.78], [-8.64, -1.27, 14.79], [-6.88, -6.46, 14.78], [-5.17, -0.0, 14.84], [-10.35, -5.2, 14.84], [-8.6, -7.8, 14.85], [-6.93, -2.6, 14.88], [-9.45, -2.59, 16.31], [-6.07, -7.8, 16.27], [-9.53, -6.46, 16.29], [-6.03, -3.92, 16.3], [-6.01, -1.28, 16.32], [-9.53, -9.15, 16.29], [-6.95, -2.59, 17.83], [-8.58, -7.8, 17.74], [-10.29, -0.03, 17.74], [-5.12, -5.18, 17.74], [-6.86, -6.47, 17.78], [-8.58, -1.22, 17.86], [-6.86, -9.13, 17.79], [-8.67, -3.89, 17.88], [-6.08, -4.05, 19.31], [-9.48, -9.14, 19.19], [-5.97, -1.26, 19.4], [-9.48, -6.47, 19.19], [-7.77, -10.34, 19.15], [-7.77, -5.26, 19.15], [-5.85, -7.8, 19.18], [-9.65, -2.47, 19.25], [-4.47, -2.6, 7.49], [-11.06, -7.8, 7.48], [-4.42, -6.5, 7.44], [-11.1, -3.91, 7.44], [-0.75, -1.3, 7.44], [-14.77, -9.11, 7.43], [-1.76, -2.6, 8.8], [-13.76, -7.8, 8.8], [-10.35, -10.4, 8.67], [-10.35, -5.21, 8.67], [-12.05, -6.47, 8.82], [-3.48, -1.27, 8.83], [-12.04, -9.14, 8.82], [-3.48, -3.93, 8.83], [-11.27, -3.93, 10.32], [-14.61, -9.13, 10.32], [-0.92, -1.27, 10.32], [-4.26, -6.48, 10.32], [-12.94, -10.4, 10.34], [-12.94, -5.2, 10.34], [-11.15, -7.81, 10.4], [-4.38, -2.6, 10.41], [-1.71, -2.6, 11.84], [-13.82, -7.8, 11.84], [-12.08, -6.46, 11.83], [-3.44, -3.94, 11.83], [-3.44, -1.26, 11.83], [-12.08, -9.15, 11.83], [-4.34, -2.6, 13.29], [-11.19, -7.8, 13.29], [-7.76, 0.0, 13.33], [-2.59, -5.2, 13.33], [-4.29, -6.47, 13.36], [-0.88, -1.26, 13.36], [-14.64, -9.14, 13.36], [-11.23, -3.94, 13.36], [-3.46, -3.94, 14.79], [-12.06, -9.15, 14.78], [-3.47, -1.27, 14.8], [-12.06, -6.46, 14.78], [-15.52, -10.4, 14.83], [-5.17, -5.2, 14.83], [-13.77, -7.8, 14.87], [-1.75, -2.6, 14.88], [-4.27, -2.61, 16.31], [-11.25, -7.8, 16.28], [-4.31, -6.49, 16.3], [-11.19, -3.92, 16.32], [-0.85, -1.28, 16.3], [-14.66, -9.12, 16.3], [-1.78, -2.6, 17.83], [-13.72, -7.8, 17.83], [-5.22, -0.02, 17.84], [-10.41, -5.18, 17.84], [-12.07, -6.46, 17.86], [-3.49, -1.31, 17.88], [-12.06, -9.15, 17.86], [-3.41, -3.98, 17.86], [-11.14, -3.94, 19.4], [-14.67, -9.22, 19.27], [-0.9, -1.15, 19.31], [-4.32, -6.39, 19.28], [-7.69, -0.03, 19.45], [-12.87, -5.16, 19.45], [-11.08, -7.8, 19.21], [-4.48, -2.73, 19.26], [-8.9, -7.82, 32.89], [-6.74, -5.74, 32.19], [-9.72, -5.74, 32.05], [-5.91, -7.82, 30.11], [-8.91, -7.82, 29.7], [-6.68, -5.74, 29.28], [-8.22, -5.73, 27.52], [-6.01, -7.82, 27.1], [-8.97, -7.82, 26.67], [-10.49, -7.81, 24.93], [-8.23, -5.68, 24.58], [-6.14, -7.81, 23.65], [-7.17, -7.8, 21.31], [-5.28, -10.17, 21.31], [-8.23, -5.63, 21.66], [-3.72, -5.74, 32.89], [-11.92, -3.66, 32.19], [-4.55, -3.66, 32.05], [-11.09, -5.74, 30.11], [-3.74, -5.74, 29.7], [-11.86, -3.66, 29.28], [-3.05, -3.65, 27.52], [-11.19, -5.73, 27.1], [-3.8, -5.73, 26.67], [-5.28, -5.85, 24.78], [-3.09, -3.69, 24.5], [-11.26, -5.74, 24.02], [-12.81, -5.61, 22.16], [-10.08, -7.8, 22.14], [-3.3, -3.43, 21.4], [-8.9, -3.66, 32.89], [-6.74, -1.57, 32.19], [-9.72, -1.58, 32.05], [-5.91, -3.66, 30.11], [-8.91, -3.65, 29.7], [-6.68, -1.58, 29.28], [-8.22, -1.57, 27.52], [-6.01, -3.65, 27.1], [-8.97, -3.65, 26.67], [-10.5, -3.69, 24.92], [-8.26, -1.52, 24.5], [-5.97, -3.64, 24.14], [-7.45, -3.59, 22.39], [-5.28, -5.44, 21.32], [-8.47, -1.77, 21.41], [-3.72, -1.58, 32.89], [-6.74, -9.9, 32.19], [-9.72, -9.9, 32.05], [-11.09, -1.58, 30.11], [-3.74, -1.57, 29.7], [-6.68, -9.9, 29.28], [-8.22, -9.9, 27.52], [-0.84, -1.57, 27.1], [-3.8, -1.57, 26.67], [-5.33, -1.53, 24.91], [-8.23, -9.94, 24.58], [-0.8, -1.58, 24.14], [-2.27, -1.62, 22.39], [-10.55, -3.8, 21.88], [-8.23, -9.98, 21.67], [-14.07, -9.9, 32.89], [-11.92, -7.82, 32.19], [-4.55, -7.82, 32.05], [-11.09, -9.9, 30.11], [-14.09, -9.9, 29.7], [-11.86, -7.82, 29.28], [-13.4, -7.81, 27.52], [-11.19, -9.9, 27.1], [-14.15, -9.9, 26.67], [-5.28, -9.77, 24.78], [-13.43, -7.8, 24.2], [-11.27, -9.88, 24.02], [-12.81, -10.0, 22.16], [-5.38, -1.4, 21.88], [-12.79, -7.8, 21.07]], "relaxed_positions_A": [[-9.64, -2.6, 7.49], [-5.89, -7.8, 7.48], [-9.6, -6.5, 7.44], [-5.93, -3.91, 7.44], [-5.93, -1.3, 7.44], [-9.59, -9.11, 7.43], [-6.94, -2.6, 8.8], [-8.59, -7.8, 8.8], [-15.52, -10.4, 8.67], [-5.18, -5.21, 8.67], [-6.87, -6.47, 8.82], [-8.65, -1.27, 8.83], [-6.87, -9.14, 8.82], [-8.65, -3.93, 8.83], [-6.09, -3.93, 10.32], [-9.43, -9.13, 10.32], [-6.09, -1.27, 10.32], [-9.43, -6.48, 10.32], [-7.76, -10.4, 10.34], [-7.76, -5.2, 10.34], [-5.97, -7.81, 10.4], [-9.55, -2.6, 10.41], [-6.88, -2.6, 11.84], [-8.64, -7.8, 11.84], [-6.91, -6.46, 11.83], [-8.61, -3.94, 11.83], [-8.62, -1.26, 11.83], [-6.91, -9.15, 11.83], [-9.51, -2.6, 13.29], [-6.01, -7.8, 13.29], [-2.59, 0.0, 13.33], [-7.76, -5.2, 13.33], [-9.47, -6.47, 13.36], [-6.06, -1.26, 13.36], [-9.47, -9.14, 13.36], [-6.06, -3.94, 13.36], [-8.65, -3.94, 14.79], [-6.88, -9.15, 14.78], [-8.64, -1.25, 14.79], [-6.88, -6.45, 14.78], [-5.17, -0.0, 14.86], [-10.35, -5.2, 14.86], [-8.6, -7.8, 14.84], [-6.92, -2.6, 14.87], [-9.43, -2.59, 16.31], [-6.07, -7.8, 16.27], [-9.53, -6.45, 16.3], [-6.0, -3.95, 16.31], [-6.0, -1.28, 16.33], [-9.53, -9.15, 16.29], [-6.96, -2.59, 17.83], [-8.59, -7.8, 17.72], [-10.3, -0.07, 17.84], [-5.13, -5.12, 17.84], [-6.86, -6.49, 17.8], [-8.57, -1.23, 17.85], [-6.86, -9.12, 17.8], [-8.67, -3.89, 17.89], [-6.14, -4.02, 19.37], [-9.47, -9.12, 19.17], [-5.99, -1.22, 19.34], [-9.47, -6.49, 19.18], [-7.78, -10.33, 19.2], [-7.78, -5.27, 19.2], [-5.84, -7.8, 19.19], [-9.64, -2.44, 19.28], [-4.47, -2.6, 7.49], [-11.06, -7.8, 7.48], [-4.42, -6.5, 7.44], [-11.1, -3.91, 7.44], [-0.75, -1.3, 7.44], [-14.77, -9.11, 7.43], [-1.76, -2.6, 8.8], [-13.76, -7.8, 8.8], [-10.35, -10.4, 8.67], [-10.35, -5.21, 8.67], [-12.05, -6.47, 8.82], [-3.48, -1.27, 8.83], [-12.04, -9.14, 8.82], [-3.48, -3.93, 8.83], [-11.27, -3.93, 10.32], [-14.61, -9.13, 10.32], [-0.92, -1.27, 10.32], [-4.26, -6.48, 10.32], [-12.94, -10.4, 10.34], [-12.94, -5.2, 10.34], [-11.15, -7.81, 10.4], [-4.38, -2.6, 10.41], [-1.71, -2.6, 11.84], [-13.82, -7.8, 11.84], [-12.08, -6.46, 11.83], [-3.44, -3.94, 11.83], [-3.44, -1.26, 11.83], [-12.08, -9.15, 11.83], [-4.34, -2.6, 13.29], [-11.19, -7.8, 13.29], [-7.76, 0.0, 13.33], [-2.59, -5.2, 13.33], [-4.29, -6.47, 13.36], [-0.88, -1.26, 13.36], [-14.64, -9.14, 13.36], [-11.23, -3.94, 13.36], [-3.47, -3.95, 14.79], [-12.06, -9.15, 14.78], [-3.47, -1.26, 14.8], [-12.05, -6.45, 14.78], [-15.52, -10.39, 14.85], [-5.17, -5.22, 14.84], [-13.78, -7.8, 14.86], [-1.74, -2.6, 14.87], [-4.26, -2.61, 16.31], [-11.26, -7.8, 16.28], [-4.34, -6.45, 16.31], [-11.17, -3.92, 16.33], [-0.83, -1.26, 16.31], [-14.69, -9.15, 16.31], [-1.78, -2.6, 17.83], [-13.73, -7.8, 17.79], [-5.26, 0.01, 17.88], [-10.43, -5.21, 17.88], [-12.09, -6.45, 17.83], [-3.5, -1.3, 17.89], [-12.09, -9.16, 17.84], [-3.39, -3.97, 17.84], [-11.17, -3.98, 19.35], [-14.67, -9.21, 19.3], [-0.96, -1.17, 19.36], [-4.32, -6.39, 19.3], [-7.75, -0.01, 19.51], [-12.92, -5.19, 19.5], [-11.12, -7.8, 19.21], [-4.46, -2.76, 19.28], [-8.99, -7.85, 32.94], [-6.83, -5.76, 32.24], [-9.81, -5.77, 32.1], [-6.0, -7.85, 30.16], [-9.0, -7.84, 29.75], [-6.77, -5.76, 29.33], [-8.31, -5.76, 27.57], [-6.1, -7.84, 27.15], [-9.06, -7.84, 26.72], [-10.55, -7.81, 24.98], [-8.29, -5.67, 24.65], [-6.23, -7.8, 23.67], [-7.19, -7.79, 21.23], [-5.31, -10.18, 21.37], [-8.24, -5.64, 21.72], [-3.81, -5.77, 32.94], [-12.0, -3.68, 32.24], [-4.63, -3.69, 32.1], [-11.18, -5.76, 30.16], [-3.83, -5.76, 29.75], [-11.94, -3.68, 29.33], [-3.13, -3.68, 27.57], [-11.27, -5.76, 27.15], [-3.89, -5.76, 26.72], [-5.33, -5.88, 24.82], [-3.15, -3.73, 24.53], [-11.31, -5.76, 24.04], [-12.88, -5.59, 22.17], [-10.02, -7.82, 22.18], [-3.28, -3.43, 21.41], [-8.99, -3.68, 32.94], [-6.83, -1.6, 32.24], [-9.81, -1.61, 32.1], [-6.0, -3.68, 30.16], [-9.0, -3.68, 29.75], [-6.77, -1.6, 29.33], [-8.31, -1.6, 27.57], [-6.1, -3.68, 27.15], [-9.06, -3.68, 26.72], [-10.56, -3.71, 24.95], [-8.32, -1.5, 24.53], [-6.02, -3.66, 24.21], [-7.47, -3.59, 22.45], [-5.32, -5.39, 21.35], [-8.46, -1.77, 21.42], [-3.81, -1.6, 32.94], [-6.83, -9.92, 32.24], [-9.81, -9.93, 32.1], [-11.18, -1.6, 30.16], [-3.83, -1.6, 29.75], [-6.77, -9.93, 29.33], [-8.31, -9.92, 27.57], [-0.92, -1.6, 27.15], [-3.89, -1.6, 26.72], [-5.37, -1.51, 24.94], [-8.29, -9.96, 24.65], [-0.83, -1.56, 24.22], [-2.29, -1.62, 22.46], [-10.58, -3.79, 21.93], [-8.22, -9.98, 21.74], [-14.16, -9.93, 32.94], [-12.0, -7.84, 32.24], [-4.63, -7.85, 32.1], [-11.18, -9.93, 30.16], [-14.18, -9.92, 29.75], [-11.94, -7.85, 29.33], [-13.48, -7.84, 27.57], [-11.27, -9.92, 27.15], [-14.24, -9.92, 26.72], [-5.33, -9.73, 24.8], [-13.47, -7.81, 24.23], [-11.3, -9.86, 24.03], [-12.86, -10.01, 22.17], [-5.4, -1.42, 21.93], [-12.68, -7.79, 21.16]], "largest_force_eV_per_A": 0.076}, "run_times": ["structure search with the learned potential PET-MAD and D3 (207 atoms): 331 s on 16 vCPUs (Intel Xeon).", "r²SCAN+rVV10 relaxation of a slab in our DFT code, 7 runs (75 to 207 atoms): 80 to 653 s each on 16 vCPUs (AMD EPYC, Intel Xeon).", "r²SCAN+rVV10 single point of a slab in our DFT code, 3 runs (207 atoms): 211 to 333 s each on 60 vCPUs (AMD EPYC, Intel Xeon).", "r²SCAN+rVV10 single point of a slab in our DFT code, 4 runs (75 to 132 atoms): 75 to 103 s each on 16 vCPUs (AMD EPYC, Intel Xeon)."]}